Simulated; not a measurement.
{"formula": "SrCo2(AsO4)2", "space_group": "P-1", "property": "magnetic ground state among collinear orders", "method": {"name": "r²SCAN+U (U = 2.3 eV on Co)", "program": "dft", "known_error": "On oxides and halides with a U in our tests, it told rightly whether a magnet has a net moment or is an antiferromagnet in 158 of 184, missed measured ordered moments by 0.3 μB on average, and gave an order to 10 of 11 that really have none."}, "notes": ["The moments are spins alone, and a site's is that within a sphere whose radius is about 0.4 of its atom's shortest bond.", "A label such as Co1 counts that element's sites, in the structure's order.", "In our tests on oxides, the gap in r²SCAN with a U missed measured ones by 0.5 eV on average, and was about as often too wide as too narrow."], "caution": "Some of these results are doubtful; see the notes after them.", "structure": {"cell": {"a": 5.675, "b": 7.01, "c": 9.483, "alpha": 106.72, "beta": 106.89, "gamma": 98.77}, "sites": [["Sr", "2i", 0.1946, 0.2435, 0.4496], ["Co", "2i", 0.0836, 0.8011, 0.9428], ["Co", "2i", 0.3319, 0.241, 0.8514], ["As", "2i", 0.1586, 0.6815, 0.2603], ["As", "2i", 0.4566, 0.7765, 0.7972], ["O", "2i", 0.0397, 0.319, 0.915], ["O", "2i", 0.0526, 0.8416, 0.3839], ["O", "2i", 0.1011, 0.4419, 0.2642], ["O", "2i", 0.2487, 0.9308, 0.8077], ["O", "2i", 0.2383, 0.0757, 0.1342], ["O", "2i", 0.3798, 0.6281, 0.6108], ["O", "2i", 0.4135, 0.6572, 0.9253], ["O", "2i", 0.4723, 0.7702, 0.2956]], "relaxed_in": "r²SCAN+U (U = 2.3 eV on Co)", "starting_structure": "a calculated one from the Materials Project"}, "values": {"magnetic_order": "antiferromagnetic", "kind_of_order_is_decided_in_this_method": true, "net_moment_μB_per_formula_unit": 0.0, "site_moments_μB": {"Co1": [2.58, -2.58], "Co2": [2.57, -2.57], "O3": [0.03, -0.03], "O5": [0.05, -0.05], "O7": [0.05, -0.05]}, "list_of_orders": [{"order": "the ground state's order (spins opposed in none of the Co1–Co1 pairs at 3.09 Å, none of the Co1–Co2 pairs at 3.43 Å, all at 3.50 Å, all of the Co2–Co2 pairs at 3.69 Å and all at 6.21 Å)", "energy_meV_per_magnetic_atom": -5.2}, {"order": "spins opposed in none of the Co1–Co1 pairs at 3.09 Å, none of the Co1–Co2 pairs at 3.43 Å, all at 3.50 Å, none of the Co2–Co2 pairs at 3.69 Å and none at 6.21 Å", "energy_meV_per_magnetic_atom": -5.2}, {"order": "spins opposed in none of the Co1–Co1 pairs at 3.09 Å, none of the Co1–Co2 pairs at 3.43 Å, all at 3.50 Å, all of the Co2–Co2 pairs at 3.69 Å and none at 6.21 Å", "energy_meV_per_magnetic_atom": -5.2}, {"order": "spins opposed in all of the Co1–Co1 pairs at 3.09 Å, none of the Co1–Co2 pairs at 3.43 Å, none at 3.50 Å, all of the Co2–Co2 pairs at 3.69 Å and none at 6.21 Å", "energy_meV_per_magnetic_atom": -1.4}, {"order": "parallel spins", "energy_meV_per_magnetic_atom": 0}]}, "ground_state": {"method": "r²SCAN+U", "program": "dft", "energy_above_hull_meV_per_atom": 0}, "notes_on_the_results": {"notes": ["By their coarse meshes of k-points, the list's energies can be several meV off.", "Spins are parallel out to 3.43 Å, and opposed in all of the Co1–Co2 pairs at 3.50 Å and in all at 3.63 Å.", "This is the lowest state found from 35 collinear starts. The list's distances and energies, per Co, are from rougher runs with fewer k-points, on the structure relaxed from parallel spins. With the full k-points, and relaxed only where that promised a gain, this state lies 5.2 meV per Co below parallel spins. Relaxing this order promised next to no gain, so its structure is the one to which the parallel start relaxed. The list leaves out further states, from −5.2 up.", "The electrons with a U may settle in several states, and this is the lowest that a search found in this cell."]}}